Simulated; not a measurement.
{"material": "amorphous SiO₂/largely crystalline HfO₂ with an oxide layer of Lu, at 3.6×10¹⁴ cations/cm²", "family": "thinner and thicker dipole layers between amorphous silica and largely crystalline hafnia", "design": {"dopant": "Lu", "codopant": null, "share": 50, "cations": 4}, "added_cations_1e14_per_cm2": {"Lu": 3.63}, "method": "Learned potentials made this structure. NEP89 quenched the two films, and PET-MAD relaxed them, and then, with every mass set to 25 u, melted the middle of the stack at 5000 K, held it at 3200 K for 4.5 ps, cooled it to 1400 K in 9 ps and then to 100 K, and relaxed it. r²SCAN at 500 eV (PAW, Γ point, dipole correction) then relaxed it for up to 12 steps, towards 0.12 eV/Å. Atoms tagged 0 stayed where the potentials put them, and those tagged 2 moved as one body. The undoped stacks' and crystalline oxides' values were calculated beforehand in the DFT code, with the same PAW files. A threshold shift is the vacuum step of a blank, which is the same stack with a layer of HfO₂, less this stack's. The blank's layer has as many cations as this one. What HSE06 adds to the blank is taken from a blank with eight. No cell was tested for whether bonds still join the silica to the hafnia.", "check_against_measurements": "At this dose the method failed its check. With La, Al and Y, mean shifts from the blank were 0.165 V off, where predicting no shift gives 0.166, though the three came out in the measured order. From the stack with no layer, which wasn't the check's zero, they were 0.05 V off. The measured values were interpolated or scaled from other doses, and the other elements and quantities are unchecked at this one. No measured shift was compared for Lu.", "limits": "There is no silicon channel, gate metal or fixed charge, and the layer was put at the interface by hand. The potentials have no explicit long-range electrostatics. PET-MAD's energies favour large dipoles more than r²SCAN's do, so it probably exaggerates differences between layers. The slab's free faces can set its gap. The melt's height is fixed by an assumed volume for each oxide, which the added thickness mostly repeats.", "note": "This is one small glass. Its step scatters from glass to glass by 0.6 to 1.2 V, depending on the layer, so only the mean of many is a prediction. A state's shares are as the DFT code divides it among the atoms, and another division would give other shares.", "zero_of_the_shifts": "The blank only adds HfO₂ to HfO₂, which should shift nothing, yet its vacuum step lies 0.21 ± 0.05 V from that of the stack with no layer, for an unknown cause. So the zero of these shifts is unsure by about that much, and those from the blank were mostly more negative than the measured ones. This layer's mean shift is negative from the blank and positive from the stack with no layer, so the calculation doesn't show which way it moves a threshold.", "threshold_shift_of_all_cells_V": {"mean": -0.047, "standard_error": 0.087, "cells": 128, "mean_from_the_stack_with_no_layer": 0.166}, "r2SCAN": {"vacuum_step_hafnia_less_silica_eV": -1.137, "slab_gap_eV": 3.798, "highest_filled_state_shares": {"Si": 0.0, "O": 0.95, "Hf": 0.04, "Lu": 0.0}, "lowest_empty_state_shares": {"Si": 0.0, "O": 0.43, "Hf": 0.57, "Lu": 0.0}, "threshold_shift_V": -0.683, "largest_force_left_eV_per_angstrom": 0.083, "dopants": {"Lu": {"effective_coordination_number": 4.6, "oxygen_bond_angstrom": 2.182, "share_of_its_oxygens_on_Si": 0.74, "share_of_its_oxygens_on_Hf": 0.47}}, "Si_O_Si_bridges": 40, "oxygens_on_one_Si": 16, "O_O_bonds": 0}, "structure_from_the_learned_potentials": {"cell_angstrom": [10.5, 10.5, 28.0], "elements": "Si Si Si O O O O O Si O O O O O O O O O Si O Si O O O Si O O O O O Si O Si O O Si Si O Si Si Si O O O Si O O O Si O O Si O Si Si O O O O O O O O Si O O O Si Si O Si Si Hf O O Hf Hf O Hf O O O O O O Hf O Hf O Hf Hf O O Hf Hf O O O O Hf O O Hf O O O O Hf Hf Hf O Hf O O O O O Hf O O O O O Hf O Hf Hf O Hf O O O Hf O Hf O O O O O Hf O O O O Lu Lu Lu O O O O Lu O", "tags": "1010001100100101101101001010101101011000111101100110110100011001010110001221222122211212222212121222111211211122111121211121212211112222212111211111111111", "positions_angstrom": [[5.579, 9.428, 10.829], [5.356, 6.507, 6.061], [5.613, 1.444, 9.337], [4.18, 5.397, 5.9], [1.628, 4.806, 5.828], [1.114, 8.47, 7.995], [2.006, 3.732, 14.838], [2.135, 3.945, 12.216], [8.049, 5.33, 6.273], [6.78, 2.412, 8.726], [10.142, 1.614, 13.63], [6.089, 2.103, 6.209], [2.906, 4.525, 8.124], [5.36, 1.005, 14.34], [0.042, 10.028, 6.196], [6.43, 1.133, 18.932], [1.097, 8.001, 13.096], [6.75, 5.894, 5.468], [3.125, 5.54, 9.395], [6.306, 9.061, 12.186], [1.043, 8.726, 6.403], [5.5, 8.064, 9.959], [2.514, 9.02, 5.844], [9.442, 9.755, 8.529], [0.687, 1.697, 9.772], [4.476, 9.098, 7.747], [4.067, 10.032, 11.024], [7.927, 3.803, 6.781], [9.512, 9.629, 12.601], [8.487, 1.21, 6.978], [8.889, 5.571, 11.495], [2.18, 1.185, 10.248], [0.017, 8.71, 9.153], [7.412, 5.122, 11.864], [3.513, 2.834, 6.187], [3.765, 0.664, 14.236], [9.481, 0.831, 12.385], [0.571, 7.324, 5.742], [4.574, 1.642, 6.56], [4.758, 7.742, 8.581], [2.812, 4.412, 13.605], [10.109, 1.1, 10.875], [6.281, 0.077, 9.872], [6.993, 3.575, 14.085], [0.358, 5.767, 6.181], [0.706, 3.286, 10.022], [0.596, 8.92, 10.653], [5.62, 6.753, 7.644], [9.351, 6.058, 8.707], [1.734, 5.625, 10.277], [8.953, 5.121, 9.916], [4.083, 9.208, 6.166], [4.42, 4.076, 13.495], [10.463, 8.377, 12.063], [9.804, 0.37, 7.4], [9.587, 7.449, 9.417], [4.896, 7.964, 5.442], [0.142, 5.61, 7.802], [4.504, 1.344, 8.165], [7.891, 1.147, 12.54], [10.253, 4.833, 12.01], [0.369, 1.413, 8.105], [4.37, 0.25, 5.742], [1.05, 4.421, 11.121], [9.456, 5.36, 5.446], [9.216, 7.191, 12.016], [3.315, 7.041, 8.747], [3.476, 1.025, 11.215], [7.758, 4.9, 14.78], [8.207, 6.273, 7.593], [3.06, 4.377, 6.501], [7.349, 2.369, 7.19], [2.816, 2.974, 16.678], [9.786, 5.206, 22.502], [6.289, 8.013, 22.557], [7.78, 9.196, 17.022], [1.04, 9.164, 22.126], [9.788, 10.456, 22.503], [8.037, 3.914, 22.131], [3.447, 9.334, 17.758], [1.038, 7.694, 20.736], [1.036, 5.17, 20.544], [2.787, 5.206, 22.498], [3.043, 1.349, 15.489], [9.964, 1.807, 19.052], [2.788, 1.331, 21.028], [7.606, 9.718, 15.074], [8.04, 9.163, 22.131], [6.285, 2.764, 22.558], [6.287, 1.327, 21.033], [1.037, 3.914, 22.126], [8.035, 2.443, 20.744], [9.331, 4.743, 14.792], [2.789, 6.58, 21.028], [8.097, 2.075, 18.094], [4.546, 10.42, 20.545], [6.702, 3.704, 18.557], [2.789, 8.017, 22.553], [4.543, 5.171, 20.546], [4.538, 3.914, 22.128], [9.165, 3.874, 17.89], [4.53, 2.229, 17.567], [0.767, 0.336, 18.366], [8.039, 7.693, 20.742], [8.227, 2.068, 16.05], [5.948, 9.212, 17.828], [8.037, 5.167, 20.548], [2.523, 7.863, 14.542], [7.91, 5.516, 18.129], [4.568, 0.37, 18.399], [4.54, 7.695, 20.74], [9.786, 1.328, 21.03], [2.845, 6.786, 18.795], [3.041, 6.007, 13.918], [8.948, 0.11, 17.675], [0.509, 8.953, 18.196], [8.037, 10.418, 20.548], [4.767, 4.136, 18.631], [6.287, 5.204, 22.505], [4.347, 7.362, 15.877], [5.959, 6.283, 18.733], [2.69, 3.633, 18.735], [1.036, 10.42, 20.544], [7.222, 1.534, 14.392], [9.791, 8.016, 22.554], [4.483, 7.693, 17.82], [4.542, 9.164, 22.128], [1.036, 2.443, 20.737], [0.6, 3.96, 18.697], [3.43, 9.588, 14.195], [2.64, 0.966, 18.947], [9.915, 6.143, 18.909], [6.289, 6.578, 21.032], [4.538, 2.445, 20.738], [9.787, 6.579, 21.03], [6.288, 10.454, 22.507], [2.789, 10.457, 22.496], [4.35, 5.072, 10.348], [2.786, 2.766, 22.552], [7.046, 5.022, 16.264], [1.026, 7.056, 17.877], [1.371, 7.605, 16.023], [9.788, 2.766, 22.555], [0.932, 2.229, 17.072], [8.246, 7.33, 17.21], [5.109, 5.549, 15.131], [7.653, 8.304, 13.474], [10.367, 3.0, 15.235], [3.257, 1.321, 12.775], [4.178, 4.655, 16.782], [7.062, 6.322, 14.179], [1.127, 5.028, 17.198], [5.574, 4.106, 11.702], [4.777, 2.06, 10.673]]}, "structure_after_r2SCAN": {"cell_angstrom": [10.5, 10.5, 28.0], "elements": "Si Si Si O O O O O Si O O O O O O O O O Si O Si O O O Si O O O O O Si O Si O O Si Si O Si Si Si O O O Si O O O Si O O Si O Si Si O O O O O O O O Si O O O Si Si O Si Si Hf O O Hf Hf O Hf O O O O O O Hf O Hf O Hf Hf O O Hf Hf O O O O Hf O O Hf O O O O Hf Hf Hf O Hf O O O O O Hf O O O O O Hf O Hf Hf O Hf O O O Hf O Hf O O O O O Hf O O O O Lu Lu Lu O O O O Lu O", "tags": "1010001100100101101101001010101101011000111101100110110100011001010110001221222122211212222212121222111211211122111121211121212211112222212111211111111111", "positions_angstrom": [[5.538, 9.452, 10.789], [5.356, 6.507, 6.061], [5.613, 1.446, 9.33], [4.18, 5.397, 5.9], [1.628, 4.806, 5.828], [1.114, 8.47, 7.995], [1.792, 3.739, 14.634], [2.091, 3.86, 12.034], [8.049, 5.33, 6.273], [6.78, 2.412, 8.726], [9.922, 1.659, 13.521], [6.089, 2.103, 6.209], [2.906, 4.525, 8.124], [5.192, 1.025, 14.242], [0.042, 10.028, 6.196], [6.163, 1.202, 18.625], [0.962, 8.019, 13.02], [6.75, 5.894, 5.468], [3.126, 5.543, 9.391], [6.228, 9.125, 12.172], [1.043, 8.726, 6.403], [5.5, 8.066, 9.955], [2.514, 9.02, 5.844], [9.442, 9.755, 8.529], [0.651, 1.732, 9.73], [4.476, 9.098, 7.747], [4.023, 10.056, 10.933], [7.927, 3.803, 6.781], [9.384, 9.669, 12.508], [8.487, 1.21, 6.978], [8.882, 5.58, 11.47], [2.149, 1.239, 10.168], [0.017, 8.71, 9.153], [7.424, 5.097, 11.813], [3.513, 2.834, 6.187], [3.607, 0.653, 14.124], [9.336, 0.86, 12.251], [0.571, 7.324, 5.742], [4.574, 1.642, 6.56], [4.758, 7.742, 8.581], [2.666, 4.398, 13.438], [10.056, 1.125, 10.798], [6.279, 0.073, 9.838], [6.789, 3.548, 13.796], [0.358, 5.767, 6.181], [0.607, 3.324, 9.913], [0.569, 8.964, 10.639], [5.62, 6.753, 7.644], [9.351, 6.058, 8.707], [1.706, 5.659, 10.216], [8.95, 5.109, 9.895], [4.083, 9.208, 6.166], [4.258, 4.03, 13.437], [10.347, 8.421, 12.0], [9.804, 0.37, 7.4], [9.593, 7.446, 9.417], [4.896, 7.964, 5.442], [0.142, 5.61, 7.802], [4.504, 1.344, 8.165], [7.742, 1.176, 12.313], [10.275, 4.895, 11.963], [0.369, 1.413, 8.105], [4.37, 0.25, 5.742], [1.002, 4.439, 11.004], [9.456, 5.36, 5.446], [9.121, 7.218, 11.963], [3.315, 7.041, 8.747], [3.422, 1.043, 11.139], [7.49, 4.906, 14.486], [8.207, 6.273, 7.593], [3.06, 4.377, 6.501], [7.349, 2.369, 7.19], [2.572, 2.988, 16.462], [9.493, 5.298, 22.19], [5.997, 8.105, 22.245], [7.54, 9.283, 16.838], [0.747, 9.256, 21.814], [9.495, 10.548, 22.191], [7.744, 4.006, 21.819], [3.189, 9.376, 17.485], [0.745, 7.786, 20.424], [0.744, 5.262, 20.232], [2.494, 5.298, 22.185], [2.845, 1.297, 15.378], [9.685, 1.929, 18.764], [2.495, 1.423, 20.715], [7.428, 9.838, 14.898], [7.747, 9.255, 21.818], [5.992, 2.856, 22.246], [5.994, 1.419, 20.721], [0.745, 4.006, 21.814], [7.743, 2.535, 20.432], [9.067, 4.854, 14.48], [2.496, 6.672, 20.716], [7.821, 2.189, 17.838], [4.254, 10.512, 20.233], [6.452, 3.797, 18.308], [2.496, 8.108, 22.241], [4.25, 5.263, 20.234], [4.246, 4.006, 21.816], [8.909, 3.97, 17.6], [4.3, 2.321, 17.341], [0.461, 0.399, 18.064], [7.746, 7.785, 20.43], [8.014, 2.15, 15.811], [5.697, 9.275, 17.605], [7.744, 5.259, 20.235], [2.402, 7.859, 14.396], [7.654, 5.601, 17.837], [4.289, 0.427, 18.094], [4.248, 7.787, 20.427], [9.493, 1.42, 20.718], [2.57, 6.856, 18.532], [2.867, 6.003, 13.706], [8.74, 0.19, 17.451], [0.253, 9.02, 17.851], [7.744, 10.51, 20.236], [4.503, 4.165, 18.387], [5.994, 5.296, 22.193], [4.146, 7.403, 15.676], [5.726, 6.391, 18.468], [2.41, 3.673, 18.495], [0.744, 10.512, 20.232], [7.068, 1.475, 14.186], [9.498, 8.108, 22.242], [4.232, 7.755, 17.609], [4.249, 9.256, 21.816], [0.743, 2.535, 20.424], [0.346, 3.963, 18.439], [3.31, 9.579, 14.033], [2.362, 1.039, 18.621], [9.571, 6.308, 18.614], [5.996, 6.67, 20.719], [4.246, 2.537, 20.426], [9.494, 6.671, 20.717], [5.996, 10.546, 22.194], [2.496, 10.549, 22.184], [4.332, 5.065, 10.351], [2.493, 2.858, 22.24], [6.814, 4.996, 15.995], [0.752, 7.1, 17.625], [1.159, 7.616, 15.795], [9.496, 2.858, 22.243], [0.662, 2.29, 16.814], [7.951, 7.403, 16.816], [4.875, 5.578, 14.958], [7.553, 8.276, 13.408], [10.103, 3.127, 15.051], [3.118, 1.327, 12.681], [3.888, 4.707, 16.575], [6.746, 6.326, 13.943], [0.824, 5.075, 16.957], [5.574, 4.066, 11.729], [4.756, 2.055, 10.651]]}, "run_times": ["melt and quench of 2 cells with the learned potential PET-MAD, 64 runs (154 atoms): 1,735 to 4,875 s each on 4 vCPUs (AMD EPYC, Intel Xeon).", "r²SCAN relaxation, 128 runs (154 atoms): 93 to 988 s each on 16 vCPUs (AMD EPYC, Intel Xeon).", "HSE06 single point, 4 runs (154 atoms): 385 to 633 s each on 16 vCPUs (AMD EPYC, Intel Xeon)."]}